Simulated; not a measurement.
{"formula": "Rb5UTe5", "space_group": "C2/m", "property": "effective masses", "method": {"name": "r²SCAN+rVV10 without spin–orbit coupling or phonons, as the bare bands' conductivity masses, averaged over each edge's carriers at 300 K", "program": "The DFT code and BoltzTraP2 26.3.1", "known_error": "We have no test on magnets or on bands as narrow as its holes', whose masses depend strongly on the functional, and whose real carriers often hop as small polarons."}, "notes": ["A carrier's mass is the harmonic mean over directions.", "The distance to the next band is the least at one k-point, among the states within 0.1 eV of the edge.", "The moments are held in their order, which a real crystal may have lost at 300 K. Another order, even of nearly the same energy, can halve or double a heavy mass.", "Values are capped at 50 mₑ. A heavier mass is only rough, and the interpolation's noise can make it far too light.", "In reality an actinide's 5f bands are much changed by spin–orbit coupling and by correlation, which are left out, so the figures for any edge that is made of them are only a rough guide.", "The remaining notes are on the crystal's structure and ground state.", "A partly filled 5f shell has several states in r²SCAN, and a calculation can end in one that is up to 0.1 eV per atom above the lowest, with another gap and another ranking of the magnetic orders.", "The ground state's moments on uranium are the spins alone, without the orbital moments that spin–orbit coupling brings. The real moments on uranium, and their order, may be quite different, or they may vanish.", "With moments on an open 5f shell, the gap in r²SCAN+rVV10 was typically one to two thirds of HSE06's in our tests, both without spin–orbit coupling, which may narrow them.", "r²SCAN+rVV10 can choose the wrong magnetic order, or give one to a crystal that really has none."], "caution": "Some of these results are doubtful; see the notes after them.", "structure": {"cell": {"a": 16.601, "b": 6.69, "c": 9.735, "beta": 110.41}, "sites": [["Rb", "2a", 0, 0, 0], ["Rb", "4i", 0.2983, 0, 0.1917], ["Rb", "4i", 0.3293, 0, 0.6701], ["U", "2c", 0, 0, 0.5], ["Te", "2d", 0, 0.5, 0.5], ["Te", "4i", 0.1339, 0, 0.3649], ["Te", "4i", 0.1394, 0, 0.797]], "relaxed_in": "r²SCAN+rVV10", "starting_structure": "a calculated one from the Alexandria database"}, "values": {"electron_mass_mₑ": 2.4, "electron_masses_by_direction_mₑ": {"along b": 0.82, "at 10° from [101]": "over 50", "at 20° from [10−1]": "over 50"}, "electron_density_of_states_mass_mₑ": 6.1, "effective_density_of_conduction_states_at_300_K_per_cm3": 3.8e+20, "distance_to_the_next_conduction_band_of_its_spin_eV": 0.05, "hole_mass_mₑ": 7.1, "hole_masses_by_direction_mₑ": {"along b": 5.3, "at 17° from the normal to the bc plane": 7.8, "at 17° from c": 9.7}, "hole_density_of_states_mass_mₑ": 6.6, "effective_density_of_valence_states_at_300_K_per_cm3": 4.3e+20, "distance_to_the_next_valence_band_of_its_spin_eV": 0.0}, "ground_state": {"method": "r²SCAN+rVV10", "program": "dft", "energy_above_hull_meV_per_atom": 101, "magnetic_order": "antiferromagnetic"}, "notes_on_the_results": {"notes": ["Electrons: 0.82 mₑ along b, 100 at 10° from [101] and 260 at 20° from [10−1], with a harmonic mean of 2.42. Their density-of-states mass, with all bands and valleys, is 6.08 mₑ. At the edge's own wavevector, the next band of its spin lies 0.19 eV higher. Among the states within 0.1 eV of the edge, that vertical distance falls to about 0.05 eV.", "HSE06 puts a band edge in another valley, so the masses may differ from these.", "The gap of these bands, 0.64 eV, is well under HSE06's, 1.08, so their edges may be other states than the real ones, or have other shapes.", "The magnetic cell is twice as large as the crystal's primitive cell. That folds the bands, so the next band can be the same one, brought from another wavevector.", "The remaining notes are on the crystal's structure and ground state.", "The ground state's band edges weren't searched for again with spin–orbit coupling, so its gap with that may be too wide."]}, "run_times": {"this_property": ["r²SCAN+rVV10 single point with band energies, 5 runs (22 atoms, 50 k-points, spin-polarised): from 1.8 min (bands at 31 k-points) to 6.7 min (bands at 263 k-points) on 16 vCPUs (Intel Xeon), summing to 25 min.", "BoltzTraP2, band interpolation and Boltzmann transport (22 atoms, 22 bands, 507 irreducible k-points): 9 s on 4 vCPUs (AMD EPYC).", "Together these used 6.8 vCPU-hours."]}}